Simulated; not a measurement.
{"formula": "Sr3RhSn2", "space_group": "Pnma", "property": "relaxed structure and formation energy", "method": {"name": "r²SCAN", "program": "dft", "known_error": "On alloys and other crystals with few anions or none in our tests, it missed measured formation enthalpies by 0.05 eV per atom and volumes by 1.5% on average. Its competing phases and elements may have used any of our builds. Put on one zero, their energies agreed within 0.13 meV per atom in nine of ten, but about one magnetic run in fifty ended in another state."}, "notes": ["The values with spin–orbit coupling rest on a further run, with no atom moved. All the others leave it out.", "The hull is built from a list of measured and predicted phases of these elements, in the same method. Most of those were relaxed by a learned potential and then loosely by DFT, which in a few left the potential's cell as it was.", "In our tests the cohesive energies of 22 transition metals missed by 0.4 eV per atom on average, and a compound carries its elements' errors in proportion.", "The states at the Fermi level are averaged over about 0.1 eV.", "A label such as Sr1 counts that element's sites, in the structure's order.", "The formation energy is relative to fcc Sr (ferromagnetic in r²SCAN, unlike the real metal; the moments lower that metal by about 8 meV per Sr atom), fcc Rh and grey Sn.", "Our list of phases has no other structure of this formula, so none was compared.", "r²SCAN puts grey tin, the reference for Sn, about 0.1 eV per atom too far below white tin, the metal (against the real difference in Mehl et al., arXiv:2010.07168). So a metal's formation energy can be about 0.1 eV too high for each Sn atom, as our fit to measured intermetallics also finds, with a wide scatter. That changes its energy above the hull only where elemental Sn is a competing phase."], "values": {"formation_energy_eV_per_atom": -0.642, "energy_above_hull_meV_per_atom": 83, "cohesive_energy_eV_per_atom": 3.53, "band_gap_eV": 0.0, "states_at_fermi_level_per_eV_per_atom": 0.52, "unenhanced_sommerfeld_coefficient_mJ_per_K2_per_mol_of_atoms": 1.23, "density_g_per_cm3": 5.07, "volume_Å3_per_atom": 32.91, "magnetic_order": "none", "formation_energy_with_spin_orbit_eV_per_atom": -0.644, "band_gap_with_spin_orbit_eV": 0.0, "states_at_fermi_level_with_spin_orbit_per_eV_per_atom": 0.54, "dimensions_of_bonding": 3, "is_polar": false, "nearest_neighbours_Å": {"Rh–Sn": 2.68, "Sr–Rh": 3.12, "Sr–Sn": 3.26}, "neighbours": {"Sr1": "1 Rh at 3.17 Å and 5 Sn (2 at 3.40, 2 at 3.50 and 1 at 3.86 Å)", "Sr2": "5 Sn (4 at 3.26 to 3.45 and 1 at 4.15 Å), 2 Rh at 3.36 Å and 3 Sr (1 at 4.05 and 2 at 4.16 Å)", "Sr3": "3 Rh (1 at 3.12 and 2 at 3.46 Å), 5 Sn (1 at 3.33, 2 at 3.41 and 2 at 3.55 Å) and 6 Sr at 3.90 to 4.28 Å", "Rh": "3 Sn (2 at 2.68 and 1 at 2.71 Å) and 6 Sr at 3.12 to 3.46 Å", "Sn1": "1 Rh at 2.71 Å and 8 Sr at 3.39 to 4.15 Å", "Sn2": "2 Rh at 2.68 Å (125° apart) and 7 Sr at 3.26 to 3.55 Å"}, "lowest_mixture_of_other_formulas": [{"formula": "Sr2Sn", "space_group": "Pnma", "share_of_atoms": 0.5, "formation_energy_eV_per_atom": -0.753, "structure_is_from": "the Materials Project"}, {"formula": "Sr3Rh4Sn4", "space_group": "I-43m", "share_of_atoms": 0.306, "formation_energy_eV_per_atom": -0.705, "structure_is_by_analogy": true}, {"formula": "Sr3Rh2Sn2", "space_group": "Pbcm", "share_of_atoms": 0.194, "formation_energy_eV_per_atom": -0.683, "structure_is_from": "Alexandria"}], "energy_above_that_mixture_meV_per_atom": 83}, "structure": {"cell": {"a": 12.893, "b": 4.752, "c": 12.89}, "sites": [["Sr", "4c", 0.0664, 0.25, 0.1176], ["Sr", "4c", 0.2082, 0.25, 0.7983], ["Sr", "4c", 0.3924, 0.25, 0.0532], ["Rh", "4c", 0.1176, 0.25, 0.3584], ["Sn", "4c", 0.285, 0.25, 0.4855], ["Sn", "4c", 0.4612, 0.25, 0.8041]], "relaxed_in": "r²SCAN", "before_relaxation": {"source": "a calculated one from the Alexandria database", "space_group": "Pnma", "cell": {"a": 12.961, "b": 4.76, "c": 12.858}, "sites": [["Sr", "4c", 0.0644, 0.25, 0.1166], ["Sr", "4c", 0.2103, 0.25, 0.7972], ["Sr", "4c", 0.3917, 0.25, 0.0531], ["Rh", "4c", 0.1179, 0.25, 0.3593], ["Sn", "4c", 0.2868, 0.25, 0.4874], ["Sn", "4c", 0.4636, 0.25, 0.8027]]}}, "notes_on_the_results": {"notes": ["DFT reaches this structure both by itself and after a learned potential has taken the relaxation's first steps. No distortion of lower symmetry was looked for, except any that an order of spins or orbitals brings, so the crystal may be unstable against one.", "No lower state came from starting with parallel or opposed spins."]}, "run_times": {"relaxation_and_ground_state": ["The learned potential PET-MAD, first guess at the structure, which DFT may not use (24 atoms): 12 s on 4 vCPUs (AMD EPYC).", "r²SCAN single point, 3 runs (24 atoms): from 33 s (40 k-points, light settings) to 55 s (12 k-points, spin-polarised) on 4 vCPUs (Intel Xeon), summing to 2.3 min.", "r²SCAN single point, 9 runs: from 14 s (24 atoms, 48 k-points, light settings) to 74 s (48 atoms, 24 k-points, spin-polarised, light settings) on 16 vCPUs (Intel Xeon), summing to 5.7 min.", "r²SCAN relaxation, 4 runs (24 atoms): from 22 s (48 k-points, 2 steps) to 3.6 min (48 k-points, spin-polarised, 10 steps) on 16 vCPUs (Intel Xeon), summing to 7.1 min.", "r²SCAN single point with band energies (24 atoms, 72 k-points, bands at 87 k-points): 96 s on 16 vCPUs (Intel Xeon).", "r²SCAN single point with density of states (24 atoms, 32 k-points, 256-point k-mesh for the density of states): 41 s on 16 vCPUs (Intel Xeon).", "r²SCAN+SOC single point with density of states (24 atoms, 32 k-points, 256-point k-mesh for the density of states): 3.8 min on 16 vCPUs (Intel Xeon).", "Together these used 5.2 vCPU-hours."]}}